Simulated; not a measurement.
{"formula": "Re2C", "space_group": "P6_3/mmc", "property": "the elastic constants, and the bulk, shear and Young's moduli", "method": {"name": "small strains, starting from the crystal as relaxed in rVV10", "program": "VASP 6.6.1", "run_in": "rVV10", "as_run": ["VASP strained the relaxed crystal, in rVV10."], "in_general": "The cell is strained slightly along each independent direction, its atoms are relaxed, and the elastic constants are read from the stresses, in the ground state's own method and magnetic order. The moduli are Hill's means for a dense polycrystal at 0 K. They say how a perfect crystal gives at first, and nothing of when it yields or breaks. Our DFT code, VASP or ABINIT gives the forces and stresses, and our own scripts fit the constants to them. Outside our DFT code they also relax the atoms, and they correct VASP's stress for its cutoff."}, "notes": ["VASP strained the relaxed crystal, in rVV10."], "structure": {"cell": {"a": 2.883, "c": 9.979}, "sites": [["Re", "4f", "1/3", "2/3", 0.6084], ["C", "2c", "1/3", "2/3", 0.25]], "relaxed_in": "rVV10", "starting_structure": "a calculated one from the Materials Project"}, "values": {"bulk_modulus_in_GPa": 380, "shear_modulus_in_GPa": 253, "Young's_modulus_in_GPa": 622}, "notes_on_the_results": {"notes": ["Elastic constants in GPa (atoms relaxed under strains of about 2%, x along a and y in the plane of a and b): C₁₁ = 690, C₁₂ = 207, C₁₃ = 188, C₃₃ = 893, C₄₄ = 236.", "A polycrystal, by Hill's mean: bulk modulus 380 GPa, shear modulus 253 GPa, Young's modulus 622 GPa, Poisson's ratio 0.23."]}, "run_times": {"this_calculation": ["The learned potential PET-OMat, finite-difference Hessian to precondition DFT's relaxation, 4 runs (6 atoms): 9 to 10 s each on 4 vCPUs (AMD EPYC), summing to 37 s.", "VASP, rVV10 relaxation in a fixed cell for the elastic constants, 4 runs (6 atoms, 3,703 k-points): from 2.8 min (2 steps) to 18 min (3 steps) on 16 vCPUs (AMD EPYC), summing to 37 min.", "Together these used 10 vCPU-hours."]}}